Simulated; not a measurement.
{"defect": "H in place of O", "place": "2.1 Å from the electrode's outer plane at interface 2", "stack": "amorphous HfO₂ and amorphous SiO₂ between TiN(001) electrodes with 1.7 more O per nm²", "series": ["H in place of O, in a stack of amorphous HfO₂ and amorphous SiO₂ between TiN(001) electrodes with 1.7 more O per nm², by its depth", "Impurities in place of O at interface 2, in a stack of amorphous HfO₂ and amorphous SiO₂ between TiN(001) electrodes with 1.7 more O per nm², by the element"], "model": "The clean cell has 311 atoms and an area of 116 Å², with sides of 10.8 and 10.8 Å. It repeats the electrode and the oxide with no vacuum, so it's a shorted capacitor with two interfaces, whose outer planes of metal are 23.0 Å apart. The amorphous HfO₂ lies at interface 1 and reaches 12.2 Å from it, and the amorphous SiO₂ at interface 2. The electrode is 5 atomic planes of rock-salt TiN(001). It has r²SCAN's lattice. The oxide has 2 O atoms beyond its formula for each interface. So thin a glass lies partly in layers along the electrodes. The clean stack has fields of its own, which a charged defect feels: its bands fall towards the boundary between the oxides from both sides, by about 1.2 eV through the SiO₂. The learned potential PET-MAD melted the oxide and cooled it over 19 ps to its bulk's density, with springs that kept the electrode whole, the silica fully bonded and the layers from mixing. r²SCAN took the lowest of 3 such stacks, tried 56 local disturbances on it (none of the last round lowered it by over 0.06 eV), and relaxed its atoms and period. It is one model, and a real interface has many structures. A barrier comes from a straight line through the oxide's inner potentials, extended towards the metal, though in a glass they can bend. ", "method": "Plane-wave PAW DFT, with waves that fade out about a cutoff of 510 eV and end at 561, a shifted 2×2×1 k-mesh and 0.2 eV of Gaussian smearing, extrapolated to none. The meta-GGA r²SCAN relaxed all the atoms. The screened hybrid HSE06, the meta-GGA LAK and the GGA PBEsol are single points on its structures. Each functional's last run had a search for lower electronic states, and a free spin unless a note says otherwise. A hybrid gives the oxide the widest gap of these, and is the least suited to the metal. The learned potential PET-MAD relaxed 14 starts at this site. r²SCAN relaxed 2 of the resulting forms. Before r²SCAN's lowest form was chosen, another learned potential relaxed 64 distortions of the best so far, which gave no new form to try. The lattice is the clean stack's. Every formation energy includes r²SCAN's step to a 4×4×1 mesh, which is +0.01 eV. The oxide's band edges are its bulk's in the same functional, lined up by the potential at its inner atoms. A glass's lie in the tails of its bands. The cell is neutral, so any charge on the defect comes from the electrodes, whose Fermi level sets it. Every value is for this cell's 8.6 × 10¹³ defects per cm², with no correction to a lone defect. Inside the oxide that density favours smaller charges, lowers a positive defect's levels and raises a negative one's. No value has vibrations or temperature.", "known_errors": "Against 10 measured barriers for electrons, in stacks with stoichiometric interfaces, HSE06 was 1.34 eV off on average (42% of their size), mostly too low. That failed our check, as it did no better between like cases than predicting no change. Against 8 measured barriers for electrons, in stacks with oxidised interfaces, HSE06 was 0.80 eV off on average (25% of their size), mostly too low. That failed our check, as it did no better between like cases than predicting no change. A defect's shift of the barrier had the measured sign in 9 of 9 cases in HSE06, as a median over sites, though 7 of those medians were under 0.1 eV. No formation energy or size of a shift was checked. Where this model's barriers differ from a real gate's, a defect inside the oxide can take another charge there, and its energy differs by about its charge times that. In r²SCAN, doubling the cell's area (at one k-point) lowered the formation energies of charged defects inside the oxide by 0.07 to 0.21 eV in HfO₂ (four cases, averaging 3.5% of their mean size) and by 0.4 to 0.5 eV in SiO₂ (three, 23%). It moved two in amorphous Al₂O₃ by −0.1 and +0.7 eV, the second of which had rebuilt the small cell's glass, and two at an interface by up to 0.06 eV. A harder search, from other random starts, agreed within 0.02 eV in 22 of 23 sampled cases, and lowered one O vacancy in a glass by 1.4 eV (23%). Both used only PET-MAD. Further starts from another learned potential lowered 5 of 50 cases by over 0.1 eV, by a median of 0.4 eV (19%) and up to 4.8, and the method says whether this case had those. No search annealed, so a lower form can still be missed, above all in a glass.", "conventions": "A formation energy exchanges atoms with H₂ molecules and O₂ molecules. Edges and peaks count from the Fermi level, and the near atoms' places from the defect, with z rising through the oxide from interface 1 to 2. The barrier runs from the Fermi level to the oxide's conduction edge. The bands' shift fades towards a far electrode because the two are shorted. The barrier's shift follows that of the bands back to the nearer interface, and a positive one raises the electrode's effective work function. A peak is one in the density of Kohn–Sham states on the oxide's atoms near the defect, between −5 and +2.8 eV, and isn't a charge transition level. An orbital of both spins that lay wholly on those atoms would count as two states.", "the_site_in_the_clean_stack_in_r²SCAN": [{"atom": "O279", "bonds_angstrom": ["Si 1.61", "Ti 1.83"], "bader_charge": -1.44}], "formation_energy_eV": {"HSE06": 4.3, "LAK": 4.43, "r²SCAN": 4.36, "PBEsol": 3.98}, "electron_barrier_of_the_clean_interface_eV": {"HSE06": 3.0, "LAK": 2.54, "r²SCAN": 2.8, "PBEsol": 2.53}, "shift_of_that_barrier_eV": {"HSE06": -0.17, "LAK": -0.16, "r²SCAN": -0.15, "PBEsol": -0.12}, "agreement_of_the_functionals": {"formation_energy": "the same sign in all, with a spread of 0.45 eV, or 11% of its mean size", "shift_of_the_barrier": "the same sign in all, with a spread of 0.05 eV, or 33% of its mean size"}, "relaxed_structure": {"r²SCAN": {"bonds_angstrom": {"H312": {"Si283": 1.5, "Ti20": 2.21}}, "largest_move_of_a_host_atom_angstrom": {"within 5 Å": 0.32, "beyond": 0.08}, "near_atoms_angstrom": {"H312": [0.0, 0.0, 0.0], "Si283": [0.44, 0.26, -1.41], "Ti20": [0.03, -0.28, 2.19], "O255": [-0.32, -0.85, -2.31], "O306": [0.02, 1.78, -1.8], "O266": [2.03, -0.01, -1.55], "N9": [-0.37, 1.75, 2.17], "N8": [2.13, 0.14, 2.08], "N17": [-2.04, -0.69, 2.12], "O296": [1.64, 2.58, 0.01], "N16": [0.44, -2.38, 2.12], "Si260": [0.38, 3.1, -0.88], "O310": [2.55, -2.03, 0.07], "O303": [-1.89, -2.73, 0.14], "Ti13": [1.74, 2.22, 1.85], "Si261": [2.77, -1.45, -1.39], "O278": [-0.82, 3.48, 0.14]}}}, "electrons": {"HSE06": {"oxide_edges_nearest_the_defect_in_the_clean_stack_eV": {"valence": -4.49, "conduction": 2.98}, "those_edges_as_the_layer_of_defects_shifts_them_eV": {"valence": -4.58, "conduction": 2.89}, "peaks_that_it_adds_in_that_gap": "none found", "bader_electrons_gained_by_the_electrode": 0.53, "bader_charges": {"H312": -0.72, "Si283": 3.22, "Ti20": 1.93}, "their_changes_from_the_clean_stack": {"Si283": -0.1, "Ti20": -0.21}, "spin_on_the_near_atoms_muB": 0.0, "shift_of_the_oxide's_bands_eV_by_distance_from_that_interface": {"5 Å": -0.1, "9 Å": -0.07, "12 Å": -0.04, "15 Å": -0.03, "18 Å": -0.02}}, "LAK": {"oxide_edges_nearest_the_defect_in_the_clean_stack_eV": {"valence": -3.69, "conduction": 2.53}, "those_edges_as_the_layer_of_defects_shifts_them_eV": {"valence": -3.78, "conduction": 2.44}, "peaks_that_it_adds_in_that_gap": "none found", "bader_electrons_gained_by_the_electrode": 0.53, "bader_charges": {"H312": -0.75, "Si283": 3.29, "Ti20": 1.95}, "their_changes_from_the_clean_stack": {"Si283": -0.09, "Ti20": -0.19}, "spin_on_the_near_atoms_muB": 0.0, "shift_of_the_oxide's_bands_eV_by_distance_from_that_interface": {"5 Å": -0.09, "9 Å": -0.07, "12 Å": -0.04, "15 Å": -0.03, "18 Å": -0.02}}, "r²SCAN": {"oxide_edges_nearest_the_defect_in_the_clean_stack_eV": {"valence": -3.57, "conduction": 2.79}, "those_edges_as_the_layer_of_defects_shifts_them_eV": {"valence": -3.66, "conduction": 2.7}, "peaks_that_it_adds_in_that_gap": "none found", "bader_electrons_gained_by_the_electrode": 0.51, "bader_charges": {"H312": -0.73, "Si283": 3.25, "Ti20": 1.88}, "their_changes_from_the_clean_stack": {"Si283": -0.1, "Ti20": -0.19}, "spin_on_the_near_atoms_muB": 0.0, "shift_of_the_oxide's_bands_eV_by_distance_from_that_interface": {"5 Å": -0.09, "9 Å": -0.07, "12 Å": -0.03, "15 Å": -0.02, "18 Å": -0.01}}, "PBEsol": {"oxide_edges_nearest_the_defect_in_the_clean_stack_eV": {"valence": -3.12, "conduction": 2.51}, "those_edges_as_the_layer_of_defects_shifts_them_eV": {"valence": -3.19, "conduction": 2.44}, "peaks_that_it_adds_in_that_gap": "none found", "bader_electrons_gained_by_the_electrode": 0.49, "bader_charges": {"H312": -0.68, "Si283": 3.13, "Ti20": 1.77}, "their_changes_from_the_clean_stack": {"Si283": -0.12, "Ti20": -0.19}, "spin_on_the_near_atoms_muB": 0.0, "shift_of_the_oxide's_bands_eV_by_distance_from_that_interface": {"5 Å": -0.07, "9 Å": -0.05, "12 Å": -0.02, "15 Å": -0.02, "18 Å": -0.01}}}, "run_times": ["search of the defect's forms with the learned potential PET-MAD (311 atoms): 210 s on 16 vCPUs (AMD EPYC).", "relaxation with r²SCAN, 3 runs (311 atoms): 142 to 1,553 s each on 16 vCPUs (AMD EPYC, Intel Xeon).", "single point with r²SCAN, 4 runs (311 atoms): 472 to 1,993 s each on 32 vCPUs (AMD EPYC, AMD EPYC 9755, Intel Xeon).", "relaxations with a learned potential, and not DFT (311 atoms): 13 s on one shared H100.", "single point with HSE06, 2 runs (311 atoms): 339 to 344 s each on one H100.", "run in the DFT code that needed a larger machine (311 atoms): 914 s on 60 vCPUs (AMD EPYC).", "single point with LAK, 2 runs (311 atoms): 738 to 2,676 s each on 32 vCPUs (AMD EPYC, AMD EPYC 9755).", "single point with PBEsol, 2 runs (311 atoms): 500 to 1,828 s each on 32 vCPUs (AMD EPYC, AMD EPYC 9755)."]}